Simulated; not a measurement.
{"formula": "AuCrTe2", "space_group": "R-3m", "property": "relaxed structure and formation energy", "method": {"name": "r²SCAN+rVV10", "program": "our DFT code", "known_error": "On compounds with a large volume per atom in our tests, it missed measured formation enthalpies by 0.06 eV per atom and volumes by 1.7% on average. Its competing phases and elements may have used one too. Put on one zero, their energies agreed within 0.13 meV per atom in nine of ten, but about one magnetic run in fifty ended in another state."}, "notes": ["A learned potential took the relaxation's first steps, and DFT finished it. No distortion of lower symmetry was looked for, except any that an order of spins or orbitals brings, so the crystal may be unstable against one.", "The values with spin–orbit coupling rest on a further run, with no atom moved and the spins started along c. All the others leave it out. In our tests on six compounds, our DFT code and VASP differed by 0.01 eV per atom on average in the coupling's effect on the formation energy.", "The hull is built from a list of measured and predicted phases of these elements, in the same method. Most of those were relaxed by a learned potential and then loosely by DFT, which in a few left the potential's cell as it was.", "In our tests the cohesive energies of 22 transition metals missed by 0.4 eV per atom on average, and a compound carries its elements' errors in proportion.", "The formation energy is relative to fcc Au, antiferromagnetic bcc Cr and trigonal Te.", "Our list of phases has no other structure of this formula, so none was compared.", "Its gap is called direct or indirect in the zone of the magnetic cell, which is twice as large as the crystal's primitive cell and folds its bands.", "r²SCAN+rVV10 can choose the wrong magnetic order, or give one to a crystal that really has none."], "caution": "Some of these results are doubtful; see the notes after them.", "values": {"formation_energy_eV_per_atom": -0.223, "energy_above_hull_meV_per_atom": 83, "cohesive_energy_eV_per_atom": 3.37, "band_gap_eV": 0.05, "gap_is_direct": false, "least_direct_gap_eV": 0.8, "density_g_per_cm3": 7.54, "volume_Å3_per_atom": 27.76, "magnetic_order": "antiferromagnetic", "kind_of_order_is_decided_in_this_method": false, "net_moment_μB_per_formula_unit": 0.0, "formation_energy_with_spin_orbit_eV_per_atom": -0.201, "band_gap_with_spin_orbit_eV": 0.0, "dimensions_of_bonding": 3, "is_polar": false, "nearest_neighbours_Å": {"Au–Te": 2.57, "Cr–Te": 2.72}, "neighbours": {"Au": "2 Te at 2.57 Å (180° apart)", "Cr": "6 Te at 2.72 Å [CrTe₆ octahedron, angles 85 to 95°]", "Te": "1 Au at 2.57 Å and 3 Cr at 2.72 Å"}, "lowest_mixture_of_other_formulas": [{"formula": "AuCr2Te4", "space_group": "Fd-3m", "share_of_atoms": 0.875, "formation_energy_eV_per_atom": -0.35, "structure_is_by_analogy": true}, {"formula": "Au", "share_of_atoms": 0.125}], "energy_above_that_mixture_meV_per_atom": 83}, "structure": {"cell": {"a": 4.002, "c": 24.02}, "sites": [["Au", "3a", 0, 0, 0], ["Cr", "3b", 0, 0, 0.5], ["Te", "6c", 0, 0, 0.1069]], "relaxed_in": "r²SCAN+rVV10", "before_relaxation": {"source": "a calculated one from the Alexandria database", "space_group": "R-3m", "cell": {"a": 4.056, "c": 24.13}, "sites": [["Au", "3a", 0, 0, 0], ["Cr", "3b", 0, 0, 0.5], ["Te", "6c", 0, 0, 0.1079]]}}, "notes_on_the_results": {"notes": ["Through its 6 Te, Cr shares edges with 6 Cr. That count leaves out Au.", "The relaxed crystal is itself among the listed phases, one built by analogy with a form of AuCrS₂.", "The magnetic order is undecided, since the lowest states are too close to rank with confidence.", "With spin–orbit coupling it has no gap, as the valence and conduction bands overlap by at least 0.28 eV.", "Calculated moments can open a gap as narrow as this crystal's in one that is really a metal, as r²SCAN's do in TaSe₂, though a real gap may also be wider."]}, "run_times": {"relaxation_and_ground_state": ["The learned potential PET-OMat, first guess at the structure, which DFT may not use (4 atoms): 14 s on 4 vCPUs (AMD EPYC).", "Our DFT code, r²SCAN+rVV10 single point, 4 runs (spin-polarised): from 6 s (4 atoms, 100 k-points) to 20 s (8 atoms, 200 k-points, light settings) on 4 vCPUs (AMD EPYC), summing to 43 s.", "Our DFT code, r²SCAN+rVV10 single point, 7 runs (spin-polarised): from 8 s (8 atoms, 200 k-points, light settings) to 63 s (16 atoms, 400 k-points, light settings) on 16 vCPUs (AMD EPYC), summing to 2.6 min.", "Our DFT code, r²SCAN+rVV10 relaxation (4 atoms, 196 k-points, spin-polarised, 6 steps): 18 s on 4 vCPUs (AMD EPYC).", "Our DFT code, r²SCAN+rVV10 relaxation, 2 runs (4 atoms, spin-polarised): 12 s (392 k-points, 3 steps) and 27 s (2,646 k-points, 5 steps) on 16 vCPUs (AMD EPYC).", "Our DFT code, r²SCAN+rVV10 single point with band energies, 3 runs (8 atoms, 1,323 k-points, spin-polarised): from 21 s (bands at 11 k-points) to 38 s (bands at 112 k-points) on 16 vCPUs (AMD EPYC), summing to 86 s.", "Our DFT code, r²SCAN+rVV10 single point with band energies (8 atoms, 128 k-points, bands at 9 k-points, spin-polarised): 21 s on 4 vCPUs (AMD EPYC).", "Our DFT code, r²SCAN+rVV10+SOC single point with band energies (8 atoms, 128 k-points, bands at 9 k-points): 93 s on 16 vCPUs (AMD EPYC).", "Together these used 1.8 vCPU-hours."]}}